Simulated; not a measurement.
{"formula": "BiZn2VO6", "space_group": "P-1", "property": "spin–orbit splittings at the band edges", "method": {"name": "r²SCAN with spin–orbit coupling", "program": "dft", "known_error": "In our tests on 11 semiconductors with no atom heavier than tellurium, r²SCAN's split-off energies were typically 5% under the measured ones (in Carrier and Wei, arXiv:cond-mat/0403409), while its gaps are usually too narrow, and its spin splittings have had only one test against measurement (Sakano et al., arXiv:1205.3005)."}, "notes": ["The bands, and so the gap, were made self-consistent with spin–orbit coupling, with no atom moved.", "The crystal has an inversion, which with time reversal keeps every level twofold, so no band's spins are split.", "Coordinates of k are in the reciprocal axes of the conventional cell."], "values": {"r²SCAN_gap_without_the_coupling_eV": 3.02, "r²SCAN_gap_with_the_coupling_eV": 2.99, "valence_top_at": "near k = (−0.12, 0.33, 0.46)", "conduction_bottom_at": "near k = (0, 0.54, 0.38)", "valence_spin_splitting_meV": 0, "valence_spin_splitting_coefficient_α_eV_Å": 0, "conduction_spin_splitting_meV": 0, "conduction_spin_splitting_coefficient_α_eV_Å": 0}, "measured": ["Measured: band gap 2.4 eV (powder, diffuse reflectance)."], "structure": {"cell": {"a": 5.725, "b": 6.863, "c": 6.897, "alpha": 80.32, "beta": 79.11, "gamma": 80.56}, "sites": [["Bi", "2i", 0.2157, 0.2963, 0.2147], ["Zn", "2i", 0.2762, 0.9082, 0.5885], ["Zn", "2i", 0.2792, 0.3876, 0.6719], ["V", "2i", 0.2284, 0.8052, 0.1148], ["O", "2i", 0.009, 0.3131, 0.8941], ["O", "2i", 0.135, 0.6605, 0.6209], ["O", "2i", 0.1393, 0.9848, 0.279], ["O", "2i", 0.3373, 0.9058, 0.8823], ["O", "2i", 0.3581, 0.1904, 0.494], ["O", "2i", 0.4448, 0.6222, 0.1944]], "relaxed_in": "r²SCAN", "starting_structure": "a calculated one from the Materials Project"}, "ground_state": {"method": "r²SCAN", "program": "dft", "energy_above_hull_meV_per_atom": 3, "magnetic_order": "none"}, "notes_on_the_results": {"notes": ["Without the coupling, neither edge is a threefold level that lies clear of the other bands, so no split-off energy is given.", "The remaining notes are on the crystal's structure and ground state.", "Without spin–orbit coupling, a wide gap in r²SCAN of an oxide of Bi is typically within about 10% of the measured edge of absorption."]}, "run_times": {"this_property": ["r²SCAN+SOC single point with band energies (20 atoms, 36 k-points, with a search for the band edges over many further k-points): 23 s on 16 vCPUs (AMD EPYC)."]}}